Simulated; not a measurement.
{"formula": "Hf3O3N2", "space_group": "Cm", "property": "point defect", "of": {"defect": "O on N's site", "site": ["N", "2a", 0.8168, 0, 0.0552]}, "method": {"name": "r²SCAN supercell at one k-point, searched from several starting structures in PBEsol, relaxed in VASP, given its energies by single points in our DFT code, corrected for its size, and set against HSE06's band edges", "program": "VASP 6.6.1 for the supercells' structures, with our DFT code for their energies, our DFT code for the band edges and the permittivity, and pydefect 0.10.1 for the correction", "known_error": "This sort of defect wasn't checked systematically, but donors' levels deeper than 0.1 eV were 0.4 eV from measured ones on average, and anion vacancies' 0.6 eV; formation energies were 0.5 eV off for Schottky and Frenkel pairs, nearly all in halides, and a like calculation of neutral oxygen vacancies was 0.8 eV off. All those tests but the oxygen vacancies' had VASP's energies for the supercells, and not our DFT code's. The cells weren't relaxed again in our DFT code, which would usually change the energies only slightly."}, "notes": ["The remaining notes are on the crystal's structure and ground state.", "The gap in r²SCAN is typically 20 to 30% too narrow, by our tests."], "caution": "Some of these results are doubtful; see the notes after them.", "structure": {"cell": {"a": 10.568, "b": 3.988, "c": 10.609, "beta": 90.64}, "sites": [["Hf", "2a", 0, 0, 0], ["Hf", "2a", 0.0063, 0, 0.3844], ["Hf", "2a", 0.055, 0, 0.6908], ["Hf", "2a", 0.6798, 0, 0.1912], ["Hf", "2a", 0.7188, 0, 0.4992], ["Hf", "2a", 0.7263, 0, 0.8844], ["O", "2a", 0.1095, 0, 0.1823], ["O", "2a", 0.5532, 0, 0.0202], ["O", "2a", 0.6149, 0, 0.6883], ["O", "2a", 0.8179, 0, 0.3276], ["O", "2a", 0.9054, 0, 0.8198], ["O", "2a", 0.9073, 0, 0.5551], ["N", "2a", 0.1588, 0, 0.8652], ["N", "2a", 0.1623, 0, 0.5205], ["N", "2a", 0.5637, 0, 0.3606], ["N", "2a", 0.8168, 0, 0.0552]], "relaxed_in": "r²SCAN", "starting_structure": "a calculated one from the Alexandria database"}, "values": {"host_band_gap_eV": 4.55, "stable_charges": null, "transition_levels": [{"charges": "+1/0", "above_valence_band_eV": null, "below_conduction_band_eV": null}, {"charges": "0/-1", "above_valence_band_eV": null, "below_conduction_band_eV": null}], "formation_energy_with_fermi_level_at_valence_band_top_eV": {"+1": -2.87, "0": null, "-1": 5.84}, "formation_energy_with_fermi_level_in_mid_gap_eV": -0.6, "growth_for_these_energies": {"favours_the_defect": "most", "chemical_potentials_from_elements_at_0_K_eV": {"O": -4.68, "N": -1.79}, "in_equilibrium_with": ["the phases into which the crystal would decompose, in its place", "solid HfO₂ from the Materials Project", "solid Hf₂ON₂ from the Materials Project", "solid HfN from OQMD"]}, "opposite_growth": {"chemical_potentials_from_elements_at_0_K_eV": {"O": -4.17, "N": -1.03}, "in_equilibrium_with": ["the phases into which the crystal would decompose, in its place", "N₂ gas at 1000 K and 1 bar", "solid HfO₂ from the Materials Project", "solid Hf₂ON₂ from the Materials Project"], "adds_to_formation_energy_eV": 0.25}, "unpaired_electrons": {"+1": 0, "0": 1, "-1": 0}}, "ground_state": {"method": "r²SCAN", "program": "our DFT code", "energy_above_hull_meV_per_atom": 58, "magnetic_order": "none"}, "notes_on_the_results": {"notes": ["Charges from +1 to −1 were calculated, in a supercell of 80 atoms whose images lie 10.6 Å apart. There, at one mean-value k-point, away from Γ, VASP relaxed 13 defect structures with PBEsol, and then, with r²SCAN, the best at each charge that the defect held. A relaxation stops, often at its first step in the second functional, once it is predicted to gain under 4 meV more in the first or 8 meV in the second, and that gain is counted. One that runs out of steps may have up to 50 meV left. The size correction (after Kumagai and Oba) uses a static permittivity of 13 to 22 by axis. Of three sites it is on the one that is lowest at a charge of +1, by 0.38 and 0.42 eV in PBEsol. Its other charges were started only there, and on another site its levels may differ. Of the four sites that N has, only three were calculated.", "Aligned by the mean electrostatic potential, HSE06's valence-band top lies 0.50 eV below r²SCAN's, and its conduction-band bottom 0.33 eV above r²SCAN's, whose gap is 3.72 eV with the supercell's settings. These values leave out spin–orbit coupling, which narrows the ground state's gap by 0.02 eV. Unless it is said below, a deep level stays put while those edges move, so its depth changes by that edge's shift.", "The formation energies and levels are from single points in our DFT code with r²SCAN, at the same k-point, on the structures that VASP relaxed: the perfect cell's and the defect's at charges of +1, 0 and −1, and also as the trapped electron distorts it. The elements' energies are our DFT code's too, as the chemical potentials are. The structures, the spins, the orbitals that decide which states count and the relaxation that follows a capture are VASP's. So are r²SCAN's own gap and band edges above.", "The charges' crossing (+1/−1) lies 4.36 eV above the valence-band top.", "At a charge of +1, it has 3 Hf at 2.08 to 2.13 Å, where N had 3 Hf at 2.03 to 2.06 Å. At a charge of −1, it has 3 Hf at 2.01 to 2.13 Å, where N had 3 Hf at 2.03 to 2.06 Å, and lies 0.3 Å off the site. At a charge of 0 the defect has the localised electron. 31% of its orbital is on one Hf, with 24% in all on two more Hf nearby. The first Hf's 5 bonds to O, of 2.06 to 2.22 Å, change by between −0.02 and +0.05 Å, and its bond to N, of 2.12 Å, lengthens by 0.03 Å.", "These energies put the crystal 39 meV per atom above its competing phases of other formulas, so it is taken as level with them, which narrows the chemical potentials' range or fixes them.", "The following capture's numbers are only for information, and aren't settled, since the energy of one of its two charges isn't. At a charge of 0 the defect can capture a hole from the valence-band top, which frees 4.25 eV. The atoms then move, by 1.6 amu^½ Å in mass-weighted distance, and give 0.51 eV to phonons, so the emission peaks at 3.74 eV. Of that relaxation, 0.24 eV is the correction for the cell's size, mostly for the ions' polarisation beyond it. The motion and its forces are only those within the cell. By the forces that set off that motion, the phonons' mean energy is 66 meV, and so the Huang–Rhys factor is 7.8. That makes the band 0.43 eV wide at half its height in the cold, and 0.47 eV at 300 K. The two states' parabolas cross 6.8 eV up, which is the classical barrier to capture without light. Any error in HSE06's gap passes into these energies.", "At a charge of −1 the extra electrons spread widely from each of the search's usual starting structures that settled in PBEsol, whose conduction band lies too low. So four distorted starting structures were relaxed again at a k-point where that band lies 0.10 eV higher. The lowest structure that kept those electrons localised was relaxed in r²SCAN at the usual k-point, and kept them there too.", "At a charge of 0 the electron is loosely trapped. In our tests such ones came out up to 1.1 eV deeper than in HSE06, so that charge's energy and levels aren't settled.", "These numbers aren't settled, and are only for information. The charges that came out stable are +1, 0 and −1. With the Fermi level at the valence-band top, the formation energy came out at 1.38 eV at a charge of 0. A localised carrier's energy is from an orbital of the distorted cell without it, and moves with its band edge from r²SCAN to HSE06. Counted from the valence-band top, the runs put the level (+1/0) at 4.25 eV and the level (0/−1) at 4.46 eV.", "N₂ and O₂ are taken as no richer than at 1000 K and 1 bar, and all else is at 0 K. With the Fermi level less than 2.87 eV above the valence-band top its energy is below zero, so it would form until it had pushed the Fermi level back.", "Only the nearest neighbours are listed, so longer bonds may be left out. HSE06 often makes so wide a gap too narrow, by a few tenths of an eV or, in the widest, by over 2 eV, so levels may lie further from one edge or both than is given, and one just inside the true gap may be missed. The edges' error also passes into the formation energies of charged states, and of those with a shallow or localised carrier.", "The remaining notes are on the crystal's structure and ground state.", "The crystal lies 58 meV per atom above another structure of this formula, one from our own calculations in space group Cmc2_1."]}, "run_times": {"this_property": ["Our DFT code, r²SCAN single point (16 atoms, 48 k-points): 26 s on 4 vCPUs (Intel Xeon).", "Our DFT code, HSE06 single point with band energies (16 atoms, 24 k-points, bands at 5 k-points): 3.0 min on 16 vCPUs (Intel Xeon).", "Our DFT code, r²SCAN single point with band energies (16 atoms, 96 k-points, bands at 4 k-points): 47 s on 4 vCPUs (Intel Xeon).", "Our DFT code, r²SCAN DFPT Γ-point phonons, permittivity and Born charges with their ground state (16 atoms, 48 k-points, further k-points of its own for the field's response): 94 s on 16 vCPUs (Intel Xeon).", "pydefect, finite-size charge corrections, 20 runs: 2 to 5 s each on 4 vCPUs, summing to 61 s.", "Our DFT code, r²SCAN single point, 5 runs (80 atoms, 1 k-point): from 22 s to 73 s (spin-polarised) on 4 vCPUs (Intel Xeon), summing to 3.7 min.", "Our DFT code, r²SCAN single point with band energies (16 atoms, 96 k-points, bands at 15 k-points): 40 s on 4 vCPUs (Intel Xeon).", "Its runs, timed or not, include those on the perfect crystal, and any on an element, but not those behind its hull of competing phases."]}}